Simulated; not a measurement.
{"formula": "MgGeN2", "space_group": "Pna2_1", "property": "point defect", "of": {"defect": "Ge on N's site", "site": ["N", "4a", 0.1006, 0.1439, 0.406]}, "method": {"name": "HSE06 supercell at one k-point, with the atoms held where r²SCAN left them after a search in PBEsol, and corrected for its size, with a higher spin's energy counted from its closed shell's by a second code", "program": "VASP 6.6.1, with our DFT code for the band gap and the permittivities, our DFT code for the energy of a higher spin against its closed shell, and pydefect 0.10.1 for the correction", "known_error": "This sort of defect wasn't checked systematically, but donors' levels deeper than 0.1 eV were 0.3 eV from measured ones on average, and anion vacancies' 0.5 eV. None of those checks against measurement had a state whose energy was counted from its closed shell's by a second code, as one is here."}, "notes": ["The remaining notes are on the crystal's structure and ground state.", "The gap in r²SCAN is typically 20 to 30% too narrow, by our tests."], "caution": "Some of these results are doubtful; see the notes after them.", "structure": {"cell": {"a": 5.497, "b": 6.606, "c": 5.171}, "sites": [["Mg", "4a", 0.0849, 0.1234, 0], ["Ge", "4a", 0.0736, 0.6258, 0.0078], ["N", "4a", 0.0598, 0.6066, 0.3673], ["N", "4a", 0.1006, 0.1439, 0.406]], "relaxed_in": "r²SCAN", "starting_structure": "a calculated one from the Materials Project"}, "values": {"host_band_gap_eV": 4.14, "stable_charges": null, "transition_levels": [{"charges": "+3/+2", "above_valence_band_eV": null, "below_conduction_band_eV": null}, {"charges": "+2/+1", "above_valence_band_eV": null, "below_conduction_band_eV": null}, {"charges": "+1/0", "above_valence_band_eV": null, "below_conduction_band_eV": null}, {"charges": "0/-1", "above_valence_band_eV": 2.78, "below_conduction_band_eV": 1.36}]}, "ground_state": {"method": "r²SCAN", "program": "our DFT code", "energy_above_hull_meV_per_atom": 0, "magnetic_order": "none"}, "notes_on_the_results": {"notes": ["Charges from +3 to −1 were calculated, in a supercell of 64 atoms whose images lie 10.0 Å apart. There, at one mean-value k-point, away from Γ, VASP relaxed 17 defect structures with PBEsol, and then, with r²SCAN, the best at each charge that the defect held. A relaxation stops, often at its first step in the second functional, once it is predicted to gain under 4 meV more in the first or 8 meV in the second, and that gain is counted. One that runs out of steps may have up to 50 meV left. The size correction (after Kumagai and Oba) uses a static permittivity of 8.0 to 9.4 by axis. Of two sites it is on the one that is lowest at a charge of −1, by 0.57 eV in PBEsol. Its other charges were started only there, and on another site its levels may differ.", "VASP then ran HSE06 on five of the defect's structures and on the perfect cell, with the atoms held. Those are the states that were stable in r²SCAN or might become so, and the hybrid hasn't tested any other charge. The valence-band top is the perfect cell's highest level, moved by r²SCAN's step from its k-point to the true top, and the gap of 4.1 eV is HSE06's by our DFT code.", "The level (0/−1) lies 2.78 eV above the valence-band top and 1.36 eV below the conduction-band bottom.", "At a charge of −1, it has 2 Ge at 2.22 Å and 2 Mg at 2.36 to 2.42 Å, where N had 2 Ge at 1.87 Å and 2 Mg at 2.10 Å, and lies 0.3 Å off the site. At a charge of 0, with one unpaired electron and 58% of the atoms' spin on one Ge, it has 2 Ge at 2.27 Å and 2 Mg at 2.45 Å, where N had 2 Ge at 1.87 Å and 2 Mg at 2.10 Å, and lies 0.4 Å off the site. At a charge of +1, with two unpaired electrons and 44% of the atoms' spin on one Ge, it has 2 Ge at 2.30 Å and 2 Mg at 2.50 to 2.53 Å, where N had 2 Ge at 1.87 Å and 2 Mg at 2.10 Å, and lies 0.3 Å off the site, and one Mg atom has moved 0.7 Å away from the defect's site. At a charge of +2, with one unpaired electron and 42% of the atoms' spin on one Ge, it has 2 Ge at 2.29 to 2.35 Å, 2 Mg at 2.48 to 2.75 Å and 1 N at 2.76 Å, where N had 2 Ge at 1.87 Å and 2 Mg at 2.10 Å, and lies 0.5 Å off the site, and one Mg atom has moved 0.8 Å away from the defect's site. At a charge of +3, it has 2 N at 2.12 to 2.17 Å and 1 Ge at 2.44 Å, where N had 2 Ge at 1.87 Å and 2 Mg at 2.10 Å, and lies 1.2 Å off the site, and one Mg atom has moved 1.7 Å away from the defect's site.", "Where a closed shell's last filled and first empty orbitals lay close in energy and were at least partly localised, our DFT code relaxed it in r²SCAN both without spin and as a triplet. For the charge of +1, where they lay 0.62 eV apart, the triplet was then relaxed in VASP too, and there it lies 0.13 eV lower than the closed shell, and so takes its place. So the spin at +1 is unsure in r²SCAN. Our DFT code then ran HSE06 on both spins, each held at its own structure in r²SCAN. The higher spin's energy is VASP's for the closed shell plus our DFT code's difference, and its atoms' spins are our DFT code's, by Hirshfeld's partition. In HSE06 the triplet at +1 is 0.10 eV lower than the closed shell, and takes its place. That is too near for HSE06 to settle the spin. No state with opposed spins and no net moment was sought.", "Where this defect's charge is +3, an atom has left its site, or a carrier lies some way off, so the defect has no clear centre. The size correction's point charge is then put at whichever of several places, among the defect's parts, makes the correction largest. One point charge describes so extended a defect only roughly, so that energy and its levels are less sure.", "Each charge's spin was chosen in PBEsol, unless a triplet was run as above, and at a k-point that splits degenerate levels, so a higher one may be the true one. Only the nearest neighbours are listed, so longer bonds may be left out.", "The study in r²SCAN has these doubts, which the hybrid hasn't tested. A separate search, for the crystal's doping limits, found this defect lower, with a formation energy at the valence-band top of −1.16 eV at a charge of +5, −0.20 eV at +4 and 0.65 eV at +3, though perhaps on another site. So a stable charge or a level may be missing or wrong here.", "The charge +2 is stable by only 0.11 eV, which is within this method's error, so it may not be stable at all. HSE06 often makes so wide a gap too narrow, by a few tenths of an eV or, in the widest, by over 2 eV, so levels may lie further from one edge or both than is given, and one just inside the true gap may be missed.", "With two or more holes, this defect may have a lower structure than the search found, since the atoms around it can then bond or move in more ways than were tried. So the values that this is likeliest to change aren't given, and the others are for the structures that were found.", "The remaining notes are on the crystal's structure and ground state.", "An estimate puts this formula's other structure higher. It rests on a stored DFT result in our DFT code's r²SCAN+rVV10, shifted by a fit to the scale of our DFT code's r²SCAN. Only the shift depends on a structure that a learned potential relaxed."]}, "run_times": {"this_property": ["Our DFT code, r²SCAN single point (16 atoms, 54 k-points): 16 s on 4 vCPUs (AMD EPYC).", "Our DFT code, HSE06 single point with band energies (16 atoms, 36 k-points, bands at 1 k-point): 32 s on 16 vCPUs (Intel Xeon).", "Our DFT code, r²SCAN single point with band energies (16 atoms, 108 k-points, bands at 4 k-points): 24 s on 4 vCPUs (AMD EPYC).", "Our DFT code, r²SCAN DFPT Γ-point phonons, permittivity and Born charges with their ground state (16 atoms, 54 k-points, 54-point k-mesh for the density and further k-points of its own for the field's response): 37 s on 16 vCPUs (AMD EPYC).", "pydefect, finite-size charge corrections, 25 runs: 2 to 3 s each on 4 vCPUs, summing to 53 s.", "Our DFT code, r²SCAN relaxation of a supercell's atoms, to compare its spins, 2 runs (64 atoms, 1 k-point): 34 s (3 steps) and 2.0 min (spin-polarised, 5 steps) on 4 vCPUs (Intel Xeon).", "Our DFT code, HSE06 single point of a supercell, to compare its spins, 2 runs (64 atoms, 1 k-point): 3.2 min and 6.1 min (spin-polarised) on 4 vCPUs (Intel Xeon).", "Its runs, timed or not, include those on the perfect crystal, and the semilocal search for the defect's structures."]}}